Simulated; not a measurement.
{"formula": "NdB6", "space_group": "Pm-3m", "property": "the elastic constants, and the bulk, shear and Young's moduli", "method": {"name": "small strains, starting from the crystal as relaxed in r²SCAN", "program": "our DFT code", "run_in": "r²SCAN", "as_run": ["Our DFT code strained the relaxed crystal, in r²SCAN."], "in_general": "The cell is strained slightly along each independent direction, its atoms are relaxed, and the elastic constants are read from the stresses, in the ground state's own method and magnetic order. The moduli are Hill's means for a dense polycrystal at 0 K. They say how a perfect crystal gives at first, and nothing of when it yields or breaks. Our DFT code, VASP or ABINIT gives the forces and stresses, and our own scripts fit the constants to them. Outside our DFT code they also relax the atoms, and they correct VASP's stress for its cutoff.", "caveats": ["Our PAW files hold the 4f electrons of Nd in the core, as those of a trivalent ion, so its 4f moments and levels are left out unless a method treats that shell by name."]}, "notes": ["Our DFT code strained the relaxed crystal, in r²SCAN."], "structure": {"cell": {"a": 4.129}, "sites": [["Nd", "1a", 0, 0, 0], ["B", "6f", 0.1998, 0.5, 0.5]], "relaxed_in": "r²SCAN", "starting_structure": "a measured one from the Crystallography Open Database"}, "values": {"bulk_modulus_in_GPa": 182, "shear_modulus_in_GPa": 119, "Young's_modulus_in_GPa": 292}, "notes_on_the_results": {"notes": ["Elastic constants in GPa (atoms relaxed under strains of about 2%): C₁₁ = 485, C₁₂ = 30.0, C₄₄ = 74.3.", "A polycrystal, by Hill's mean: bulk modulus 182 GPa, shear modulus 119 GPa, Young's modulus 292 GPa, Poisson's ratio 0.23."]}, "run_times": {"this_calculation": ["Our DFT code, r²SCAN relaxation in a fixed cell for the elastic constants, 2 runs (7 atoms, 16×16×16 k-mesh, 5 steps): 22 to 32 s each on 16 vCPUs."]}}